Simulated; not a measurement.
{"formula": "Mn4GeAs3", "space_group": "Pmm2", "property": "relaxed structure and formation energy", "method": {"name": "r²SCAN", "program": "dft", "known_error": "On magnetic metals in our tests, it missed measured formation enthalpies by 0.08 eV per atom and volumes by 2% on average. Its competing phases and elements may have used one too. Put on one zero, their energies agreed within 0.13 meV per atom in nine of ten, but about one magnetic run in fifty ended in another state."}, "notes": ["A learned potential took the relaxation's first steps, and DFT finished it. No distortion of lower symmetry was looked for, except any that an order of spins or orbitals brings, so the crystal may be unstable against one.", "The hull is built from a list of measured and predicted phases of these elements, in the same method. Most of those were relaxed by a learned potential and then loosely by DFT, which in a few left the potential's cell as it was.", "In our tests the cohesive energies of 22 transition metals missed by 0.4 eV per atom on average, and a compound carries its elements' errors in proportion.", "The states at the Fermi level are averaged over about 0.1 eV.", "A label such as Mn1 counts that element's sites, in the structure's order.", "Our list of phases has no other structure of this formula, so none was compared.", "r²SCAN can give a metal moments that are too large, or that the real one lacks, and can choose the wrong order.", "r²SCAN's large moments on Mn made several metals' volumes over 5% too large in our tests."], "values": {"formation_energy_eV_per_atom": -0.368, "energy_above_hull_meV_per_atom": 12, "cohesive_energy_eV_per_atom": 3.54, "band_gap_eV": 0.0, "states_at_fermi_level_per_eV_per_atom": 0.4, "unenhanced_sommerfeld_coefficient_mJ_per_K2_per_mol_of_atoms": 0.95, "density_g_per_cm3": 6.29, "volume_Å3_per_atom": 17.07, "magnetic_order": "ferromagnetic", "kind_of_order_is_decided_in_this_method": true, "net_moment_μB_per_formula_unit": 13.96, "dimensions_of_bonding": 3, "is_polar": true, "nearest_neighbours_Å": {"Mn–As": 2.57, "Mn–Ge": 2.57}, "neighbours": {"Mn1": "5 As (2 at 2.58 and 3 at 2.59 Å), 1 Ge at 2.58 Å and 2 Mn at 2.85 Å", "Mn2": "4 As (2 at 2.57 and 2 at 2.58 Å), 2 Ge at 2.57 Å and 2 Mn at 2.83 and 2.87 Å", "Ge": "6 Mn (4 at 2.57 and 2 at 2.58 Å) [distorted trigonal prism]", "As1": "6 Mn (4 at 2.58 and 2 at 2.59 Å)", "As2": "6 Mn (2 at 2.57 and 4 at 2.58 Å)", "As3": "6 Mn (2 at 2.57 and 4 at 2.59 Å)"}, "shortest_distances_of_other_pairs_Å": {"Ge–Ge": 3.72}, "lowest_mixture_of_other_formulas": [{"formula": "Mn3As2", "space_group": "Ibam", "share_of_atoms": 0.625, "formation_energy_eV_per_atom": -0.43, "structure_is_from": "our own calculations"}, {"formula": "MnAs", "space_group": "P6_3/mmc", "share_of_atoms": 0.25, "formation_energy_eV_per_atom": -0.446, "structure_is_from": "the Materials Project"}, {"formula": "Ge", "share_of_atoms": 0.125}], "energy_above_that_mixture_meV_per_atom": 12}, "structure": {"cell": {"a": 3.723, "b": 5.7, "c": 6.435}, "sites": [["Mn", "2g", 0, 0.2502, 0], ["Mn", "2h", 0.5, 0.2479, 0.5007], ["Ge", "1a", 0, 0, 0.3335], ["As", "1b", 0, 0.5, 0.6641], ["As", "1c", 0.5, 0, 0.8345], ["As", "1d", 0.5, 0.5, 0.1695]], "relaxed_in": "r²SCAN", "before_relaxation": {"source": "a guess, made by putting other elements into another crystal's structure, and relaxing or resizing it with learned potentials", "space_group": "Pmm2", "cell": {"a": 3.69, "b": 5.802, "c": 6.474}, "sites": [["Mn", "2g", 0, 0.2496, 0], ["Mn", "2h", 0.5, 0.2486, 0.4966], ["Ge", "1a", 0, 0, 0.3321], ["As", "1b", 0, 0.5, 0.6609], ["As", "1c", 0.5, 0, 0.8297], ["As", "1d", 0.5, 0.5, 0.1682]]}}, "notes_on_the_results": {"notes": ["Through its 5 As, Mn1 shares a face with 1 Mn, edges with 5 Mn, and corners with 12 Mn (Mn–As–Mn 92 to 131°). Through its 4 As, Mn2 shares a face with 1 Mn, edges with 2 Mn, and corners with 13 Mn (Mn–As–Mn 67 to 132°). That count leaves out Ge.", "The formation energy is relative to antiferromagnetic δ-Mn (lower in r²SCAN than its usual form), diamond Ge and black As (not its usual form).", "The relaxed crystal is itself among the listed phases, one built by analogy with a form of Mn₄As₃P."]}, "run_times": {"relaxation_and_ground_state": ["The learned potential PET-OMat, first guess at the structure, which DFT may not use (8 atoms): 10 s on 4 vCPUs (AMD EPYC).", "r²SCAN single point, 7 runs (8 atoms, spin-polarised): from 15 s (72 k-points) to 32 s (360 k-points, light settings) on 4 vCPUs (AMD EPYC), summing to 3.4 min.", "r²SCAN single point, 35 runs (spin-polarised): from 12 s (16 atoms, 162 k-points, light settings) to 40 s (16 atoms, 336 k-points) on 16 vCPUs, summing to 12 min.", "r²SCAN relaxation, 4 runs (spin-polarised): from 26 s (8 atoms, 320 k-points, 6 steps) to 56 s (16 atoms, 189 k-points, 5 steps) on 16 vCPUs (AMD EPYC), summing to 2.3 min.", "r²SCAN single point with band energies (8 atoms, 704 k-points, bands at 282 k-points, spin-polarised): 39 s on 16 vCPUs (AMD EPYC).", "Together these used 4.1 vCPU-hours."]}}